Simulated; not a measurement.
{"material": "amorphous Sn₅₇In₂₀Ga₁₄Zn₉ oxide", "nominal_atomic_percent": {"Ga": 5.11, "In": 7.3, "O": 63.5, "Sn": 20.8, "Zn": 3.28}, "how_its_cells_were_made": "The learned potential PET-MAD-S 1.6 cooled 6 melts of about 97 atoms (starting temperature 3300 to 3700 K) at 72 to 81 K/ps, with its pressure corrected to DFT's, to 45% of their starting temperature, and then to 300 K in a few ps. VASP, in r²SCAN+rVV10 without spin, then relaxed each glass's atoms and volume at 0 K. Springs kept the hot anions from pairing. So fast a quench leaves more disorder than a real glass has, and the composition may really crystallise or unmix.", "cell": "Number 4 of 6. One cell's values scatter about the glass's.", "atoms_in_the_cell": {"Ga": 5, "In": 7, "O": 61, "Sn": 20, "Zn": 3}, "structure": {"method": "A learned potential's quench, last relaxed in r²SCAN+rVV10 by our DFT code.", "cubic_cell_side_angstrom": 10.703, "positions_angstrom": {"Ga": [[5.75, 1.15, 2.0], [3.75, 1.3, 4.07], [9.69, 9.17, 9.21], [9.54, 3.75, 9.58], [8.96, 3.13, 2.08]], "In": [[8.51, 5.67, 4.42], [0.99, 1.76, 2.66], [7.39, 4.48, 7.01], [1.84, 9.17, 7.74], [2.99, 9.57, 2.39], [4.31, 9.42, 5.52], [0.56, 1.45, 7.73]], "O": [[6.42, 5.11, 5.05], [9.26, 5.04, 8.34], [4.09, 9.6, 7.72], [0.4, 10.31, 8.8], [4.08, 3.66, 9.98], [6.78, 7.17, 2.53], [8.07, 6.46, 6.5], [1.93, 4.84, 9.18], [0.59, 2.84, 6.16], [2.64, 8.75, 9.88], [8.93, 4.06, 5.64], [8.34, 9.0, 4.95], [8.11, 1.45, 4.12], [6.86, 2.43, 6.7], [5.5, 2.14, 3.7], [1.45, 0.01, 1.63], [10.29, 3.16, 3.39], [5.89, 7.94, 5.36], [6.6, 2.41, 1.01], [2.2, 0.44, 7.01], [4.01, 0.75, 2.13], [10.12, 6.94, 5.17], [1.22, 5.66, 6.5], [9.1, 9.33, 2.58], [8.76, 7.41, 0.24], [4.59, 0.98, 5.9], [6.45, 7.93, 8.39], [0.85, 6.53, 0.86], [1.7, 3.33, 1.36], [10.3, 9.41, 0.28], [9.21, 8.41, 7.65], [5.61, 1.44, 8.94], [5.85, 4.57, 8.38], [3.86, 4.92, 6.05], [7.74, 4.36, 2.74], [0.92, 8.78, 5.91], [0.84, 8.32, 3.23], [4.13, 7.98, 2.89], [0.27, 2.62, 9.45], [0.65, 7.46, 8.61], [5.22, 8.31, 0.34], [2.69, 1.21, 9.63], [3.29, 7.53, 5.46], [9.63, 1.57, 1.36], [3.03, 3.01, 7.47], [1.89, 5.34, 3.92], [6.23, 5.3, 0.45], [9.3, 1.27, 7.02], [8.33, 10.54, 9.6], [3.66, 6.71, 8.58], [2.92, 10.35, 4.31], [2.5, 2.62, 4.08], [0.03, 0.61, 4.37], [9.37, 6.36, 2.66], [4.65, 5.34, 3.05], [6.93, 10.41, 6.82], [6.92, 10.4, 1.71], [3.29, 5.99, 0.69], [9.19, 4.29, 0.59], [7.91, 2.85, 9.25], [5.85, 10.23, 4.11]], "Sn": [[3.88, 1.15, 7.86], [10.1, 6.48, 7.23], [4.74, 8.34, 9.17], [4.78, 6.29, 4.83], [6.54, 1.11, 5.25], [10.29, 9.41, 4.51], [8.01, 5.86, 1.2], [2.08, 3.97, 5.54], [6.05, 3.39, 10.08], [8.74, 10.62, 0.91], [4.93, 6.71, 1.52], [2.03, 6.73, 9.96], [2.15, 3.07, 10.18], [10.26, 7.81, 1.6], [7.56, 1.13, 8.16], [1.42, 7.02, 4.89], [3.84, 4.75, 8.14], [9.64, 2.26, 5.14], [7.12, 8.99, 3.27], [7.4, 8.37, 6.74]], "Zn": [[5.98, 3.96, 3.44], [2.03, 5.15, 2.01], [1.56, 10.47, 10.45]]}}, "density": {"method": "The volume that VASP's r²SCAN+rVV10 gave after the learned potential's quench.", "known_error": "It was 4% from the measured density (root mean square) in 45 oxide glasses and dense films.", "g_per_cm3": 6.36}, "thermal_conductivity": {"method": "Calculated by the harmonic theory of Allen and Feldman, in r²SCAN+rVV10 without spin, by our plane-wave PAW DFT code. That relaxed the cell's atoms again at its volume, to 0.003 eV/Å, and found its force constants by perturbation theory, at 500 eV and Γ. They were interpolated to 4×4×4 wavevectors, with the long-ranged forces of the Born charges. A mode's diffusivity sums its couplings to the others by the heat flux, and we gave that sum's delta function a Gaussian's standard deviation of 1.1 meV, which is four spacings of the lower half of the modes. The modes have Bose–Einstein statistics, and the structure is frozen at every temperature. Anharmonicity, the long free paths of sound waves, any electrons' heat and a film's interfaces are left out.", "known_error": "It usually reads low, and it failed its check on films. For about 55 bulk oxide glasses at room temperature, it gave a median 0.8 of the measured value, and 0.65 to 1.1 for eight in ten. About a quarter of those were measured as diffusivities, which we multiplied by our own heat capacities. For 19 oxide and nitride films the median was 0.8 too, but that range was 0.5 to 1.6, and it predicted the changes between one laboratory's films no better than assuming none. In–Zn and In–Ga–Zn oxides read 0.45 to 0.75, and no oxide of Hf or Zr could be checked. Other temperatures are nearly unchecked, and the cold values can be much lower still, as Si₃N₄'s was at 100 K.", "at_300_k_w_per_m_k": 0.788, "along_x_y_and_z_at_300_k_w_per_m_k": [0.787, 0.789, 0.789], "by_temperature_w_per_m_k": {"100 K": 0.436, "150 K": 0.575, "200 K": 0.672, "250 K": 0.74, "300 K": 0.788, "400 K": 0.848, "500 K": 0.88, "600 K": 0.9}}, "dielectric_response": {"method": "Perturbation theory in r²SCAN+rVV10 by our DFT code, on a shifted 2×2×2 mesh, with the ions' part from the harmonic modes at Γ. One soft mode can dominate that part in a cell.", "known_error": "These weren't themselves checked against measurements. In 356 oxide cells both constants were a median 2% above those of a method in VASP, whose static constant erred by about 25% against measured oxides. That one was 1.6 to 1.8 times too high for five of nine films with much La or Zr, and only 0.4 to 0.6 of the four highest measured constants, those of Nb₂O₅, SrTa₂O₆, LaLuO₃ and a bismuth borate.", "electronic_dielectric_constant": 4.17, "static_dielectric_constant": 14.5, "mean_born_charges_e": {"Ga": 3.04, "In": 3.31, "O": -2.06, "Sn": 4.04, "Zn": 2.23}}, "run_times": ["r²SCAN+rVV10 relaxation, perturbation theory with a field and Allen–Feldman sums in our DFT code (96 atoms): 670 s on 16 vCPUs (AMD EPYC)."]}